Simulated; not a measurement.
{"formula": "GeS", "space_group": "Imm2", "property": "Pockels effect", "method": {"name": "r²SCAN perturbation theory for χ⁽²⁾, the Raman tensors and the Born charges, and r²SCAN+rVV10 finite displacements for the vibrations at Γ, in a clamped cell at 0 K and at low optical frequency", "program": "The DFT code, with our own scripts for combining those by Veithen, Gonze and Ghosez's formula", "known_error": "In our tests on three crystals whose gaps in r²SCAN are under 1.5 eV, CdSe's r was 0.9 times the measured one, GaAs's 1.4 times, and CuCl's had the wrong sign."}, "notes": ["r is in Voigt's notation, with x, y and z along a, b and c. Symmetry gives the entries that aren't listed, and all change sign in the inverted crystal.", "Each largest value is over all polarisations of the light and directions of the field. The field's sense, which isn't given, is the one that makes r positive, and its parts' signs follow that.", "A field E changes the refractive index n by −n³rE/2."], "caution": "The crystal's structure or ground state is in some doubt; see the notes after the results.", "values": {"largest_r_pm_per_V": 10.7, "largest_n3r_pm_per_V": 186, "largest_n3r_over_the_permittivity_along_the_field_pm_per_V": 13.6, "of_the_largest_r": {"light_polarised": "along b", "field": "along c", "electrons_part_pm_per_V": 0.88, "ions_part_pm_per_V": 9.8, "clamped_permittivity_along_the_field": 13.7, "vibrations_that_give_most": [{"frequency_cm-1": 114, "part_pm_per_V": 4.61, "kinetic_energy": "76% on Ge and 24% on S"}, {"frequency_cm-1": 279, "part_pm_per_V": 3.23, "kinetic_energy": "72% on S and 28% on Ge"}, {"frequency_cm-1": 245, "part_pm_per_V": 1.96, "kinetic_energy": "73% on S and 27% on Ge"}]}, "r_pm_per_V": {"r23": 10.7, "r33": -6.43, "r51": -3.33, "r13": -2.24, "r42": 0.47}, "electrons_parts_pm_per_V": {"r23": 0.88, "r33": -2.62, "r51": -0.3, "r13": -0.3, "r42": 0.67}, "ions_parts_pm_per_V": {"r23": 9.8, "r33": -3.81, "r51": -3.03, "r13": -1.94, "r42": -0.2}, "refractive_indices_for_light_polarised": {"along a": 2.95, "along b": 2.592, "along c": 2.961}}, "measured": ["Measured on GeS (Pnma): refractive index 3.267 (at 589 nm).", "Measured on GeS (Pnma): refractive index 3.48 (at 589 nm).", "Measured on GeS (Pnma): refractive index 3.5 (single crystal, 298 K, zero-frequency limit, electronic part only)."], "structure": {"cell": {"a": 3.564, "b": 12.023, "c": 4.46}, "sites": [["Ge", "4d", 0, 0.1433, 0], ["S", "4d", 0, 0.3379, 0.136]], "relaxed_in": "r²SCAN+rVV10", "starting_structure": "a calculated one from the Alexandria database"}, "ground_state": {"method": "r²SCAN+rVV10", "program": "dft", "energy_above_hull_meV_per_atom": 80, "magnetic_order": "none"}, "notes_on_the_results": {"notes": ["The electrons' response keeps r²SCAN's own gap, which is about 0.6 eV on its k-mesh, though a mesh can miss the band edges. The cell is clamped, as above its acoustic resonances, so the part that a piezoelectric strain adds is left out.", "The product n³r is largest for about the same light and field as r.", "The ratio of n³r to the clamped permittivity along the field is largest for about the same light and field as r.", "The remaining notes are on the crystal's structure and ground state.", "In a separate calculation of its elastic constants at 0 K, a strain lowered the structure's energy, so it came out mechanically unstable. These values are for it undistorted.", "Another structure of this formula, a measured one (COD 2107064) in space group Pnma, lies 60 meV per atom below the crystal.", "In r²SCAN+rVV10, a gap as narrow as this crystal's is often half the real one, or less."]}, "run_times": {"this_property": ["r²SCAN DFPT Raman tensors and χ⁽²⁾ with their ground state (4 atoms, 7×7×7 k-mesh, 12×12×12 k-mesh for the density and further k-points of its own for the field's response): 2.3 min on 16 vCPUs (Intel Xeon).", "r²SCAN+rVV10 finite-difference Γ-point phonons with their ground state (4 atoms, 240 k-points): 25 s on 16 vCPUs (Intel Xeon).", "r²SCAN DFPT permittivity and Born charges with their ground state (4 atoms, 240 k-points, further k-points of its own for the field's response): 60 s on 4 vCPUs (Intel Xeon).", "Together these used 47 vCPU-minutes."]}}